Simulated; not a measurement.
{"formula": "Sn(PO4)(OH)", "space_group": "P-1", "property": "orbital make-up of the electronic states", "method": {"name": "r²SCAN, with Löwdin's projections of the states", "program": "our DFT code", "known_error": "In our tests on 61 crystals, our DFT code and VASP agreed within 0.05 eV on a centre and 1 point on a share nine times in ten, but another choice of orbitals often changes a share by 10 to 60% of itself, and typically moves a centre by 0.1 eV, or by 0.3 for an early metal's d and 0.7 for a metal's p."}, "notes": ["Our DFT code projects the states on free atoms' orbitals, made orthogonal by Löwdin's method, and our own script averages over energy, so counts and shares are approximate.", "A shell's centre is the mean energy of the middle 80% of its filled states, over all its element's atoms, and its marks are the means around their 10% and 90% points. Its count includes its share of the bonds, so a formally empty shell has one too.", "What a shell has below the lowest energy that is counted, as in the 2s bands of N, O and F, is left out, so its count can be short.", "Energies are from the valence-band top, and states are counted down to −12 eV, or −17 for Sn 5s. A shell may have gaps between its marks, so its centre is a mean and needn't be a level. Weight in a distant band can pull a mark far out, and the centre too.", "The shares of the highest filled and the lowest empty state are means over any states that are degenerate with them. Those within 0.3 eV can differ, since a flatter band nearby can outweigh that state.", "The rest of the states lies in shells that aren't named, such as most elements' outer s, or in no orbital, as between the atoms.", "These states are calculated without spin–orbit coupling, which would split Sn 5p.", "The remaining notes are on the crystal's structure and ground state.", "The gap in r²SCAN is typically 20 to 30% too narrow, by our tests."], "structure": {"cell": {"a": 5.286, "b": 5.315, "c": 7.49, "alpha": 106.47, "beta": 108.16, "gamma": 98.58}, "sites": [["Sn", "1a", 0, 0, 0], ["Sn", "1h", 0.5, 0.5, 0.5], ["H", "2i", 0.14, 0.5189, 0.1903], ["P", "2i", 0.406, 0.0716, 0.7387], ["O", "2i", 0.1552, 0.3651, 0.237], ["O", "2i", 0.2686, 0.153, 0.8904], ["O", "2i", 0.2741, 0.8266, 0.1503], ["O", "2i", 0.3199, 0.7625, 0.6368], ["O", "2i", 0.3243, 0.2102, 0.5842]], "relaxed_in": "r²SCAN", "starting_structure": "a calculated one from the Materials Project"}, "values": {"filled_shells": {"Sn 5s": {"electrons_per_atom": 0.6, "centre_eV": -7.91, "lower_mark_eV": -9.3, "upper_mark_eV": -4.3}, "Sn 5p": {"electrons_per_atom": 0.9, "centre_eV": -5.22, "lower_mark_eV": -7.7, "upper_mark_eV": -2.4}, "H 1s": {"electrons_per_atom": 0.3, "centre_eV": -6.09, "lower_mark_eV": -7.3, "upper_mark_eV": -4.4}, "P 3p": {"electrons_per_atom": 1.0, "centre_eV": -4.99, "lower_mark_eV": -6.9, "upper_mark_eV": -2.5}, "O 2p": {"electrons_per_atom": 5.0, "centre_eV": -2.82, "lower_mark_eV": -6.8, "upper_mark_eV": -0.6}}, "shares_within_0.3_eV_of_the_valence_band_top_percent": {"O 2p": 98, "the rest": 1}, "shares_within_0.3_eV_of_the_conduction_band_bottom_percent": {"Sn 5s": 48, "O 2p": 16, "H 1s": 5, "P 3p": 1, "Sn 5p": 1, "the rest": 30}, "shares_of_the_highest_filled_state_percent": {"O 2p": 99, "the rest": 1}, "shares_of_the_lowest_empty_state_percent": {"Sn 5s": 48, "O 2p": 14, "H 1s": 6, "P 3p": 1, "the rest": 32}}, "ground_state": {"method": "r²SCAN", "program": "our DFT code", "energy_above_hull_meV_per_atom": 9, "magnetic_order": "none"}, "notes_on_the_results": {"notes": ["The remaining notes are on the crystal's structure and ground state.", "The crystal lies 9 meV per atom above another structure of this formula, one built by analogy with a form of HSiPO₅, in space group P2_1/c."]}, "run_times": {"this_property": ["Our DFT code, r²SCAN single point with density of states (16 atoms, 100 k-points, 1,188-point k-mesh for the density of states): 46 s on 16 vCPUs (Intel Xeon)."]}}